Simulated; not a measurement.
{"formula": "CuScSb2S5", "space_group": "Cmc2_1", "property": "point defect", "of": {"defect": "Sn on Sb's site", "site": ["Sb", "4a", 0, 0.3491, 0.7845]}, "method": {"name": "HSE06 supercell at one k-point, with the atoms held where r²SCAN+rVV10 left them after a search in PBEsol, and corrected for its size", "program": "VASP 6.6.1, with our DFT code for the band gap and the permittivities, and pydefect 0.10.1 for the correction"}, "notes": ["Charges from +1 to −1 were calculated, in a supercell of 54 atoms whose images lie 10.6 Å apart. There, at one mean-value k-point, away from Γ, VASP relaxed eleven defect structures with PBEsol, and then, with r²SCAN+rVV10, the best at each charge that the defect held. A relaxation stops, often at its first step in the second functional, once it is predicted to gain under 4 meV more in the first or 8 meV in the second, and that gain is counted. One that runs out of steps may have up to 50 meV left. The size correction (after Kumagai and Oba) uses a static permittivity of 13 to 40 by axis. Of two sites it is on the one that is lowest at a charge of −1, by 0.02 eV in PBEsol. Its other charges were started only there, and on another site its levels may differ.", "Only the nearest neighbours are listed, so longer bonds may be left out.", "The remaining notes are on the crystal's structure and ground state.", "r²SCAN+rVV10 puts Cu's and Ag's filled d levels too high, so such a compound's gap is typically 0.6 to 1.1 eV too narrow, and can close."], "caution": "Some of these results are doubtful; see the notes after them.", "structure": {"cell": {"a": 3.777, "b": 17.925, "c": 11.718}, "sites": [["Cu", "4a", 0, 0.0737, 0], ["Sc", "4a", 0, 0.2997, 0.4495], ["Sb", "4a", 0, 0.3491, 0.7845], ["Sb", "4a", 0, 0.4123, 0.1866], ["S", "4a", 0, 0.0058, 0.163], ["S", "4a", 0, 0.1524, 0.4346], ["S", "4a", 0, 0.189, 0.0922], ["S", "4a", 0, 0.2115, 0.795], ["S", "4a", 0, 0.4412, 0.395]], "relaxed_in": "r²SCAN+rVV10", "starting_structure": "a calculated one from the Alexandria database"}, "values": {"host_band_gap_eV": 1.58, "stable_charges": [0, -1], "transition_levels": [{"charges": "0/-1", "above_valence_band_eV": null, "below_conduction_band_eV": null}]}, "ground_state": {"method": "r²SCAN+rVV10", "program": "our DFT code", "energy_above_hull_meV_per_atom": 16, "magnetic_order": "none"}, "notes_on_the_results": {"notes": ["VASP then ran HSE06 on three of the defect's structures and on the perfect cell, with the atoms held. Those are the states that were stable in r²SCAN or might become so, and the hybrid hasn't tested any other charge. The valence-band top is the perfect cell's highest level, moved by r²SCAN's step from its k-point to the true top, and the gap of 1.6 eV is HSE06's by our DFT code. These values leave out spin–orbit coupling, which narrows the ground state's gap by 0.02 eV.", "A carrier that is widely spread in r²SCAN isn't shown to be localised in the hybrid. In so small a cell its exchange with itself and the size correction then make its level too deep, so that isn't settled. In our tests such acceptors came out 0.15 to 0.35 eV deeper than measured.", "As the Fermi level rises through the gap, the defect's charge goes from 0 to −1. (0/−1) isn't settled, and came out 0.14 eV above the valence-band top and 1.44 eV below the conduction-band bottom. No positive state was found to be stable in the gap (though the crossing (+1/0) lies only 0.29 eV inside the valence band).", "Counting from the valence-band top, the study from r²SCAN+rVV10's energies, in the same gap, has (0/−1) shallow, about 0.027 eV from the valence-band top by a hydrogen-like model.", "At a charge of −1, it has 5 S at 2.63 to 3.09 Å, where Sb had 5 S at 2.47 to 3.02 Å. At a charge of 0, with one unpaired electron and 33% of the atoms' spin on one Sn and one S, it has 5 S at 2.56 to 2.99 Å, where Sb had 5 S at 2.47 to 3.02 Å."], "on_the_method": {"known_error": "Twenty donors' levels were 0.13 eV from measured ones on average, but the eight deeper than 0.1 eV were 0.3 off and the worst 1.2."}}, "run_times": {"this_property": ["Our DFT code, r²SCAN single point, 2 runs (18 atoms): 16 s (24 k-points) and 47 s (120 k-points) on 4 vCPUs (AMD EPYC).", "Our DFT code, r²SCAN single point with band energies, 2 runs (18 atoms, 81 k-points): 16 s (bands at 16 k-points) and 26 s (bands at 86 k-points) on 16 vCPUs (AMD EPYC).", "Our DFT code, HSE06 single point with band energies (18 atoms, 60 k-points, bands at 2 k-points): 2.4 min on 32 vCPUs (Intel Xeon).", "Our DFT code, r²SCAN single point with band energies (18 atoms, 81 k-points, bands at 4 k-points): 25 s on 4 vCPUs (Intel Xeon).", "Our DFT code, r²SCAN DFPT Γ-point phonons, permittivity and Born charges with their ground state (18 atoms, 81 k-points, further k-points of its own for the field's response): 2.3 min on 16 vCPUs (Intel Xeon).", "pydefect, finite-size charge corrections, 14 runs: 2 to 3 s each on 4 vCPUs (AMD EPYC), summing to 36 s.", "Its runs, timed or not, include those on the perfect crystal, and the semilocal search for the defect's structures."]}}